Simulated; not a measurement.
{"formula": "Ca4(CN2)N2", "space_group": "Pnma", "property": "point defect", "of": {"defect": "interstitial Ca"}, "method": {"name": "HSE06 supercell at one k-point, with the atoms held where r²SCAN left them after a search in PBEsol, and corrected for its size", "program": "VASP 6.6.1, with our DFT code for the band gap and the permittivities, and pydefect 0.10.1 for the correction"}, "notes": ["Charges from +2 to −2 were calculated, in a supercell of 108 atoms whose images lie 10.7 Å apart. There, at one mean-value k-point, away from Γ, VASP relaxed eleven defect structures with PBEsol, and then, with r²SCAN, the best at each charge that the defect held. A relaxation stops, often at its first step in the second functional, once it is predicted to gain under 4 meV more in the first or 8 meV in the second, and that gain is counted. One that runs out of steps may have up to 50 meV left. The size correction (after Kumagai and Oba) uses a static permittivity of 14.1 to 16.0 by axis.", "Only its likeliest places were calculated, so a lower one may have been missed. Only the nearest neighbours are listed, so longer bonds may be left out.", "The remaining notes are on the crystal's structure and ground state.", "The gap in r²SCAN is typically 20 to 30% too narrow, by our tests."], "caution": "Some of these results are doubtful; see the notes after them.", "values": {"host_band_gap_eV": 2.79, "stable_charges": [2, 0], "further_charges_may_be_stable": true, "transition_levels": [{"charges": "+2/0", "above_valence_band_eV": 1.56, "below_conduction_band_eV": 1.23}]}, "structure": {"cell": {"a": 11.414, "b": 3.555, "c": 13.841}, "sites": [["Ca", "4c", 0.1133, 0.25, 0.1718], ["Ca", "4c", 0.1403, 0.25, 0.7605], ["Ca", "4c", 0.3764, 0.25, 0.8845], ["Ca", "4c", 0.3797, 0.25, 0.46], ["C", "4c", 0.3603, 0.25, 0.0873], ["N", "4c", 0.2332, 0.25, 0.3154], ["N", "4c", 0.2672, 0.25, 0.0423], ["N", "4c", 0.4543, 0.25, 0.1318], ["N", "4c", 0.5003, 0.25, 0.6167]], "relaxed_in": "r²SCAN", "starting_structure": "a calculated one from the Materials Project"}, "ground_state": {"method": "r²SCAN", "program": "our DFT code", "energy_above_hull_meV_per_atom": 0, "magnetic_order": "none"}, "notes_on_the_results": {"notes": ["VASP then ran HSE06 on five of the defect's structures and on the perfect cell, with the atoms held. Those are the states that were stable in r²SCAN or might become so, and the hybrid hasn't tested any other charge. The valence-band top is the perfect cell's highest level, moved by r²SCAN's step from its k-point to the true top, and the gap of 2.8 eV is HSE06's by our DFT code.", "The study in r²SCAN has these doubts. A charge more negative than 0 would be unusual for this defect, and isn't counted. Whether a charge more negative than 0 is stable isn't known, since that turns on an energy that this method can't give. The hybrid ran only on its structures, so a level beside a charge of −1 isn't settled here either.", "As the Fermi level rises through the gap, the defect's charge seems to go from +2 to 0, then −1, then −2. (+2/0) lies 1.56 eV above the valence-band top and 1.23 eV below the conduction-band bottom. It takes more than one electron at once, but there the charge +1 lies 0.03 eV higher, so near that a negative U isn't shown. (0/−1) isn't settled, and came out 2.15 eV above the valence-band top and 0.64 eV below the conduction-band bottom. (−1/−2) isn't settled, and came out 2.21 eV above the valence-band top and 0.58 eV below the conduction-band bottom.", "Counting from the valence-band top, the study from r²SCAN's energies, in the same gap, has (+2/0) at 1.51 eV; (0/−1) at 2.05 eV; (−1/−2) at 2.17 eV. Not all of that study's levels are settled.", "At a charge of +2, it has 4 N at 2.23 to 2.32 Å and 4 Ca at 2.61 to 2.69 Å, and one Ca atom has moved 0.9 Å away from it. At a charge of 0, it has 5 N at 2.22 to 2.61 Å and 2 C at 2.42 to 2.47 Å. At a charge of −1, with one unpaired electron and 76% of the atoms' spin on one C and two N, it has 5 N at 2.26 to 2.51 Å and 2 C at 2.49 to 2.52 Å. At a charge of −2, it has 5 N at 2.31 to 2.54 Å and 2 C at 2.55 Å.", "At a charge of −1 or −2 the defect has more electrons than its kind usually holds. The extra electrons may be trapped on the host's atoms beside it, and no run shows whether they would be lower if trapped far away.", "HSE06 often makes so wide a gap too narrow, by a few tenths of an eV or, in the widest, by over 2 eV, so levels may lie further from one edge or both than is given, and one just inside the true gap may be missed."], "on_the_method": {"known_error": "This sort of defect wasn't checked systematically, but donors' levels deeper than 0.1 eV were 0.3 eV from measured ones on average, and anion vacancies' 0.5 eV."}}, "run_times": {"this_property": ["Our DFT code, r²SCAN single point (36 atoms, 20 k-points): 26 s on 4 vCPUs (Intel Xeon Platinum 8259CL).", "Our DFT code, HSE06 single point with band energies (36 atoms, 24 k-points, bands at 1 k-point): 2.7 min on 32 vCPUs (Intel Xeon).", "Our DFT code, r²SCAN single point with band energies (36 atoms, 48 k-points, bands at 4 k-points): 22 s on 4 vCPUs (AMD EPYC 9R45).", "Our DFT code, r²SCAN DFPT Γ-point phonons, permittivity and Born charges with their ground state (36 atoms, 28 k-points, further k-points of its own for the field's response): 89 s on 16 vCPUs (AMD EPYC).", "pydefect, finite-size charge corrections, 17 runs: 2 to 5 s each on 4 vCPUs (AMD EPYC), summing to 46 s.", "Its runs, timed or not, include those on the perfect crystal, and the semilocal search for the defect's structures."]}}